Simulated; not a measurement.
{"formula": "Ti4TaFe5", "space_group": "P4/mmm", "property": "relaxed structure and formation energy", "method": {"name": "r²SCAN", "program": "dft", "known_error": "On magnetic metals in our tests, it missed measured formation enthalpies by 0.08 eV per atom and volumes by 2% on average. Its competing phases and elements may have used any of our builds. Put on one zero, their energies agreed within 0.13 meV per atom in nine of ten, but about one magnetic run in fifty ended in another state."}, "notes": ["A learned potential took the relaxation's first steps, and DFT finished it. No distortion of lower symmetry was looked for, except any that an order of spins or orbitals brings, so the crystal may be unstable against one.", "The values with spin–orbit coupling rest on a further run, with no atom moved and the spins started along c. All the others leave it out.", "The hull is built from a list of measured and predicted phases of these elements, in the same method. Most of those were relaxed by a learned potential and then loosely by DFT, which in a few left the potential's cell as it was.", "In our tests the cohesive energies of 22 transition metals missed by 0.4 eV per atom on average, and a compound carries its elements' errors in proportion.", "The states at the Fermi level are averaged over about 0.1 eV.", "A label such as Ti1 counts that element's sites, in the structure's order.", "The formation energy is relative to ω-Ti (lower in r²SCAN than its usual form), bcc Ta and ferromagnetic bcc Fe.", "Our list of phases has no other structure of this formula, so none was compared.", "r²SCAN puts the magnetic metals Cr, Fe and Co too low in energy beside many of their compounds, so one that has been made can seem unstable, most of all where that element is among its competing phases. In our tests, the formation energies of CoSb, Co₂P, Zr₂Co, HfCo₂, FeGe, FeSi and Cr₃Si lay about 0.1 to 0.2 eV per atom above measured ones, but those of Pt's alloys with Cr or Fe (CrPt₃, FePt, FePt₃ and Fe₃Pt) lay about as far below.", "r²SCAN can give a metal moments that are too large, or that the real one lacks, and can choose the wrong order."], "caution": "Some of these results are doubtful; see the notes after them.", "values": {"formation_energy_eV_per_atom": -0.177, "energy_above_hull_meV_per_atom": 26, "cohesive_energy_eV_per_atom": 5.18, "band_gap_eV": 0.0, "states_at_fermi_level_per_eV_per_atom": 0.41, "unenhanced_sommerfeld_coefficient_mJ_per_K2_per_mol_of_atoms": 0.96, "density_g_per_cm3": 8.27, "volume_Å3_per_atom": 13.08, "magnetic_order": "antiferromagnetic", "kind_of_order_is_decided_in_this_method": false, "net_moment_μB_per_formula_unit": 0.0, "formation_energy_with_spin_orbit_eV_per_atom": -0.18, "band_gap_with_spin_orbit_eV": 0.0, "states_at_fermi_level_with_spin_orbit_per_eV_per_atom": 0.41, "dimensions_of_bonding": 3, "is_polar": false, "nearest_neighbours_Å": {"Ti–Fe": 2.55, "Ta–Fe": 2.62}, "neighbours": {"Ti1": "8 Fe (4 at 2.56 and 4 at 2.57 Å), 5 Ti (1 at 2.94 and 4 at 2.95 Å) and 1 Ta at 3.08 Å", "Ti2": "8 Fe (4 at 2.55 and 4 at 2.56 Å) and 6 Ti (2 at 2.94 and 4 at 2.95 Å)", "Ta": "8 Fe at 2.62 Å, 4 Ta at 2.95 Å and 2 Ti at 3.08 Å", "Fe1": "8 Ti at 2.56 Å and 6 Fe (2 at 2.94 and 4 at 2.95 Å)", "Fe2": "4 Ti at 2.57 Å, 4 Ta at 2.62 Å and 5 Fe (4 at 2.95 and 1 at 2.98 Å)", "Fe3": "8 Ti (4 at 2.55 and 4 at 2.56 Å) and 6 Fe (1 at 2.94, 4 at 2.95 and 1 at 2.98 Å)"}, "lowest_mixture_of_other_formulas": [{"formula": "TiFe", "space_group": "Pm-3m", "share_of_atoms": 0.6, "formation_energy_eV_per_atom": -0.228, "structure_is_from": "the Materials Project"}, {"formula": "TiFe2", "space_group": "Fd-3m", "share_of_atoms": 0.3, "formation_energy_eV_per_atom": -0.218, "structure_is_by_analogy": true}, {"formula": "Ta", "space_group": "P-42_1m", "share_of_atoms": 0.1, "formation_energy_eV_per_atom": -0.01, "lies_below_the_elements_reference": true, "structure_is_from": "the Materials Project"}], "energy_above_that_mixture_meV_per_atom": 26}, "structure": {"cell": {"a": 2.955, "c": 14.986}, "sites": [["Ti", "2g", 0, 0, 0.2053], ["Ti", "2g", 0, 0, 0.4018], ["Ta", "1a", 0, 0, 0], ["Fe", "1d", 0.5, 0.5, 0.5], ["Fe", "2h", 0.5, 0.5, 0.1052], ["Fe", "2h", 0.5, 0.5, 0.3039]], "relaxed_in": "r²SCAN", "before_relaxation": {"source": "a calculated one from the Alexandria database", "space_group": "P4/mmm", "cell": {"a": 2.975, "c": 14.9}, "sites": [["Ti", "2g", 0, 0, 0.2037], ["Ti", "2g", 0, 0, 0.4012], ["Ta", "1a", 0, 0, 0], ["Fe", "1d", 0.5, 0.5, 0.5], ["Fe", "2h", 0.5, 0.5, 0.1044], ["Fe", "2h", 0.5, 0.5, 0.3024]]}}, "notes_on_the_results": {"notes": ["The TiFe₂ in the mixture lies 7 meV per atom below a measured form, which is in space group P6_3/mmc (COD 1539904).", "The relaxed crystal is itself among the listed phases, one from Alexandria.", "The magnetic order is undecided, since the lowest states are too close to rank with confidence.", "In its magnetic order, a distortion strains the crystal by up to 0.2%, which is averaged out in the structure that is given."]}, "run_times": {"relaxation_and_ground_state": ["The learned potential PET-OMat, first guess at the structure, which DFT may not use (10 atoms): 8 s on 4 vCPUs (AMD EPYC).", "r²SCAN single point, 3 runs (10 atoms, spin-polarised): from 52 s (256 k-points, light settings) to 2.5 min (64 k-points) on 4 vCPUs (AMD EPYC), summing to 4.7 min.", "r²SCAN relaxation, 9 runs (spin-polarised): from 15 s (10 atoms, 324 k-points, 2 steps) to 2.6 min (20 atoms, 162 k-points, 14 steps) on 16 vCPUs (AMD EPYC), summing to 8.7 min.", "r²SCAN single point, 40 runs (10 atoms): from 9 s (288 k-points, light settings) to 96 s (288 k-points, spin-polarised, light settings) on 4 vCPUs (AMD EPYC), summing to 36 min.", "r²SCAN single point, 27 runs (spin-polarised): from 13 s to 92 s (both of those: 20 atoms, 144 k-points, light settings) on 16 vCPUs (AMD EPYC), summing to 16 min.", "r²SCAN single point with band energies (20 atoms, 392 k-points, bands at 174 k-points, spin-polarised): 1.9 min on 16 vCPUs (AMD EPYC).", "r²SCAN single point with density of states (20 atoms, 72 k-points, 576-point k-mesh for the density of states, spin-polarised): 45 s on 16 vCPUs (AMD EPYC).", "r²SCAN+SOC single point with density of states (20 atoms, 72 k-points, 576-point k-mesh for the density of states): 3.3 min on 16 vCPUs (AMD EPYC).", "Together these used 11 vCPU-hours."]}}